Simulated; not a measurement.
{"formula": "Ca2RhAu", "space_group": "P4/mmm", "property": "orbital make-up of the electronic states", "method": {"name": "r²SCAN, with Löwdin's projections of the states", "program": "our DFT code", "known_error": "In our tests on 61 crystals, our DFT code and VASP agreed within 0.05 eV on a centre and 1 point on a share nine times in ten, but another choice of orbitals often changes a share by 10 to 60% of itself, and typically moves a centre by 0.1 eV, or by 0.3 for an early metal's d and 0.7 for a metal's p."}, "notes": ["Our DFT code projects the states on free atoms' orbitals, made orthogonal by Löwdin's method, and our own script averages over energy, so counts and shares are approximate.", "A shell's centre is the mean energy of the middle 80% of its filled states, over all its element's atoms, and its marks are the means around their 10% and 90% points. Its count includes its share of the bonds, so a formally empty shell has one too.", "Energies are from the Fermi level, and states are counted down to −12 eV. A shell may have gaps between its marks, so its centre is a mean and needn't be a level. Weight in a distant band can pull a mark far out, and the centre too.", "Densities of states are of both spins, and are converged to about 5%, except beside narrow peaks and in dips. Those at the Fermi level are averaged over about 0.1 eV, so beside a steep edge they take in its tail.", "The empty d shell of Ca is projected on for the shares, and not for the counts.", "The d shell of Ca is wide enough to take in part of the neighbours' states, so its weight at the Fermi level can be too high.", "These states are calculated without spin–orbit coupling, which would split Au 5d."], "caution": "Some of these results are doubtful; see the notes after them.", "values": {"filled_shells": {"Rh 4d": {"electrons_per_atom": 9.0, "centre_eV": -1.38, "lower_mark_eV": -2.0, "upper_mark_eV": -0.8}, "Au 5d": {"electrons_per_atom": 9.8, "centre_eV": -4.8, "lower_mark_eV": -5.1, "upper_mark_eV": -4.4}}, "states_at_the_fermi_level_per_eV_per_atom": 0.26, "mean_states_per_eV_per_atom_in_ranges_from_the_fermi_level": {"−1.5 to 0 eV": 1.15, "−0.3 to 0 eV": 0.35, "0 to 0.3 eV": 0.23, "0 to 1.5 eV": 0.47}, "shares_at_the_fermi_level_percent": {"Rh 4d": 31, "Ca 3d": 26, "Au 5d": 3, "the rest": 40}, "states_at_the_fermi_level_per_eV_per_atom_of_its_element": {"Ca 3d": 0.13, "Rh 4d": 0.32, "Au 5d": 0.027}}, "structure": {"cell": {"a": 5.008, "c": 3.428}, "sites": [["Ca", "2e", 0, 0.5, 0.5], ["Rh", "1a", 0, 0, 0], ["Au", "1c", 0.5, 0.5, 0]], "relaxed_in": "r²SCAN", "starting_structure": "a calculated one from the Alexandria database"}, "ground_state": {"method": "r²SCAN", "program": "our DFT code", "energy_above_hull_meV_per_atom": 80, "magnetic_order": "none"}, "notes_on_the_results": {"notes": ["Within 1.5 eV of the Fermi level the density of states, per eV and atom and averaged over about 0.1 eV, is highest (2.24) at −1.15 eV. It stays above half of that from −2.03 to −0.83 eV, which reaches beyond those 1.5 eV. Within 1.5 eV of the Fermi level it is lowest (0.22) at +0.15 eV.", "The rest of the states lies in shells that aren't named, such as most elements' outer s, or in no orbital, as between the atoms. At the Fermi level it is so large that the named shells are a poor description. Most metals' empty p shells aren't projected on, so their neighbours' counts and shares take in part of that weight."]}, "run_times": {"this_property": ["Our DFT code, r²SCAN single point with density of states, 2 runs (4 atoms, 490 k-points, 3,211-point k-mesh for the density of states): 30 to 31 s each on 4 vCPUs (Intel Xeon).", "Of these, the runs added for the analysis of the shells (methods run: r²SCAN) used 2.0 vCPU-minutes.", "Of these, the runs added for the analysis of the Fermi level (methods run: r²SCAN) used 2.1 vCPU-minutes.", "A calculation may also rest on runs that weren't added for it."]}}